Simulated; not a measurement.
{"formula": "KPu(SO4)2", "space_group": "P-1", "property": "band gap", "method": {"name": "HSE06, without phonons or spin–orbit coupling", "program": "dft", "known_error": "We have no test on such magnets, and in our tests on four magnetic dioxides of actinides HSE06 missed the measured gap by 0.3 eV on average."}, "notes": ["Spin–orbit coupling, which is left out, splits a partly filled f shell, and may change this gap markedly.", "Coordinates of k are in the reciprocal axes of the conventional cell.", "The remaining notes are on the crystal's structure and ground state.", "A partly filled 5f shell has several states in r²SCAN, and a calculation can end in one that is up to 0.1 eV per atom above the lowest, with another gap and another ranking of the magnetic orders.", "r²SCAN puts the filled 5f levels of plutonium too high and the empty ones too low, so the real gap may be much wider than r²SCAN's, as it was by 1.5 to 2 eV in our tests of three dioxides.", "r²SCAN can choose the wrong magnetic order, or give one to a crystal that really has none."], "caution": "The crystal's structure or ground state is in some doubt; see the notes after the results.", "structure": {"cell": {"a": 5.399, "b": 6.962, "c": 8.429, "alpha": 86.39, "beta": 87.75, "gamma": 88.07}, "sites": [["K", "2i", 0.2438, 0.1521, 0.3169], ["Pu", "2i", 0.1871, 0.315, 0.8007], ["S", "2i", 0.2606, 0.6708, 0.4274], ["S", "2i", 0.2798, 0.8028, 0.9515], ["O", "2i", 0.0343, 0.8008, 0.4174], ["O", "2i", 0.1178, 0.6425, 0.9156], ["O", "2i", 0.169, 0.8837, 0.0968], ["O", "2i", 0.2433, 0.5369, 0.299], ["O", "2i", 0.2644, 0.574, 0.5868], ["O", "2i", 0.2885, 0.9496, 0.818], ["O", "2i", 0.4652, 0.2746, 0.0212], ["O", "2i", 0.4843, 0.7878, 0.3978]], "relaxed_in": "r²SCAN", "starting_structure": "a guess, made by putting other elements into another crystal's structure, and relaxing or resizing it with learned potentials"}, "values": {"band_gap_eV": 3.58, "gap_type": "direct", "valence_top_at": "zone-boundary point k = (0.5, 0.5, 0.5)", "conduction_bottom_at": "zone-boundary point k = (0.5, 0.5, 0.5)", "least_direct_gap_eV": 3.58, "band_gap_with_spin_orbit_eV": null}, "ground_state": {"method": "r²SCAN", "program": "dft", "energy_above_hull_meV_per_atom": 0, "band_gap_eV": 0.83, "band_gap_with_spin_orbit_eV": 0.73, "magnetic_order": "ferromagnetic", "kind_of_order_is_decided_in_this_method": false}, "notes_on_the_results": {"notes": ["Both edges belong to the majority spin.", "The valence bands are as high at the zone-boundary point k = (0.5, 0.5, 0), to within 0.01 eV.", "HSE06 with spin–orbit coupling isn't set up here for magnets. The change that the coupling makes in r²SCAN would leave a gap of 3.47 eV, but what it does to this partly filled shell there needn't hold in HSE06.", "The remaining notes are on the crystal's structure and ground state.", "The ground state's moments on plutonium are the spins alone, without the orbital moments that spin–orbit coupling brings. The real moments on plutonium, and their order, may be quite different, or they may vanish.", "The magnetic order is undecided, since the lowest states are too close to rank with confidence."]}, "run_times": {"this_property": ["HSE06 single point with band energies, 2 runs (24 atoms, 24 k-points, bands at 7 k-points, spin-polarised): 8.7 to 9.3 min each on 16 vCPUs (AMD EPYC).", "PBEsol+U single point, 2 runs (24 atoms, 12 k-points, spin-polarised): 28 to 56 s each on 4 vCPUs (Intel Xeon).", "PBEsol+U search for the lowest filling of the orbitals (24 atoms, 12 k-points, spin-polarised, light settings): 2.7 min on 4 vCPUs (Intel Xeon).", "Together these used 5.1 vCPU-hours."]}}